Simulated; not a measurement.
{"formula": "Sr3WO6", "space_group": "P2_1/c", "property": "point defect", "of": {"defect": "O vacancy", "site_is_one_of": [["O", "4e", 0.1858, 0.1731, 0.4552], ["O", "4e", 0.2697, 0.7371, 0.4355], ["O", "4e", 0.385, 0.0467, 0.2828]]}, "method": {"name": "HSE06 supercell at one k-point, with the atoms held where r²SCAN left them after a search in PBEsol, and corrected for its size", "program": "VASP 6.6.1, with our DFT code for the band gap and the permittivities, and pydefect 0.10.1 for the correction", "known_error": "Seven anion vacancies' levels were 0.5 eV from measured ones on average."}, "notes": ["Charges from +2 to 0 were calculated, in a supercell of 80 atoms whose images lie 11.6 Å apart. There, at one mean-value k-point, away from Γ, VASP relaxed seven defect structures with PBEsol, and then, with r²SCAN, the best at each charge that the defect held. A relaxation stops, often at its first step in the second functional, once it is predicted to gain under 4 meV more in the first or 8 meV in the second, and that gain is counted. One that runs out of steps may have up to 50 meV left. The size correction (after Kumagai and Oba) uses a static permittivity of 18 to 25 by axis.", "In such a compound of W, HSE06's gap may be too wide as well as too narrow, and the levels' depths err with it.", "The remaining notes are on the crystal's structure and ground state.", "In a wide-gap oxide of Ti, V, Nb, Ta, Mo or W, the gap in r²SCAN is typically 0 to 15% below the measured edge of absorption, by our tests."], "caution": "Some of these results are doubtful; see the notes after them.", "structure": {"cell": {"a": 5.821, "b": 6.07, "c": 10.18, "beta": 124.89}, "sites": [["Sr", "2a", 0, 0, 0], ["Sr", "4e", 0.2314, 0.0519, 0.7454], ["W", "2d", 0.5, 0, 0.5], ["O", "4e", 0.1858, 0.1731, 0.4552], ["O", "4e", 0.2697, 0.7371, 0.4355], ["O", "4e", 0.385, 0.0467, 0.2828]], "relaxed_in": "r²SCAN", "starting_structure": "a calculated one from the Materials Project"}, "values": {"host_band_gap_eV": 4.53, "stable_charges": [2, 1, 0], "further_charges_may_be_stable": true, "transition_levels": [{"charges": "+2/+1", "above_valence_band_eV": 3.58, "below_conduction_band_eV": 0.94}, {"charges": "+1/0", "above_valence_band_eV": 4.09, "below_conduction_band_eV": 0.44}]}, "ground_state": {"method": "r²SCAN", "program": "our DFT code", "energy_above_hull_meV_per_atom": 6, "magnetic_order": "none"}, "notes_on_the_results": {"notes": ["From another starting structure this defect rearranged the whole cell, so a lower form exists, its energies are upper limits, and its levels may be wrong.", "VASP then ran HSE06 on three of the defect's structures and on the perfect cell, with the atoms held. Those are the states that were stable in r²SCAN or might become so, and the hybrid hasn't tested any other charge. The valence-band top is the perfect cell's highest level, moved by r²SCAN's step from its k-point to the true top, and the gap of 4.5 eV is HSE06's by our DFT code. These values leave out spin–orbit coupling, which narrows the ground state's gap by 0.05 eV.", "As the Fermi level rises through the gap, the defect's charge goes from +2 to +1, then 0. (+2/+1) lies 3.58 eV above the valence-band top and 0.94 eV below the conduction-band bottom. (+1/0) lies 4.09 eV above the valence-band top and 0.44 eV below the conduction-band bottom. No negative state was found to be stable in the gap.", "Counting from the valence-band top, the study from r²SCAN's energies, in the same gap, has (+2/+1) at 3.50 eV; (+1/0) at 4.11 eV.", "At a charge of +2, its nearest W (at first 1.93 Å away) moves about 0.2 Å outwards. At a charge of +1, with one unpaired electron and 50% of the atoms' spin on one W, its nearest W (at first 1.93 Å away) moves about 0.1 Å outwards. At a charge of 0, its nearest W (at first 1.93 Å away) moves by under 0.05 Å on average.", "It didn't settle on every site, so a lower one may have been missed. No run was made at a negative charge, since the search stops where PBEsol shows no level of the defect's own for more electrons, so such a state isn't ruled out.", "The remaining notes are on the crystal's structure and ground state.", "The crystal lies 6 meV per atom above another structure of this formula, one from the Materials Project in space group P1."]}, "run_times": {"this_property": ["Our DFT code, r²SCAN single point (20 atoms, 36 k-points): 14 s on 4 vCPUs (AMD EPYC).", "Our DFT code, HSE06 single point with band energies (20 atoms, 24 k-points, bands at 5 k-points): 94 s on 16 vCPUs (AMD EPYC).", "Our DFT code, r²SCAN single point with band energies (20 atoms, 64 k-points, bands at 4 k-points): 21 s on 4 vCPUs (AMD EPYC).", "Our DFT code, r²SCAN DFPT Γ-point phonons, permittivity and Born charges with their ground state (20 atoms, 36 k-points, further k-points of its own for the field's response): 51 s on 16 vCPUs (AMD EPYC).", "pydefect, finite-size charge corrections, 10 runs: 2 s each on 4 vCPUs, summing to 20 s.", "Its runs, timed or not, include those on the perfect crystal, and the semilocal search for the defect's structures."]}}